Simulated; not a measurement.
{"formula": "MgRuSb", "space_group": "Pnma", "property": "Mössbauer parameters", "of": {"nucleus": "121Sb"}, "method": {"name": "r²SCAN", "program": "dft", "known_error": "In our tests its isomer shifts missed 16 measured ones by 0.5 mm/s on average, and its quadrupole couplings missed 83 measured ones of various elements, three of them Sb's, by 10% in the median."}, "notes": ["The parameters are for atoms at rest. Velocities are for the γ ray of 37.13 keV. The coupling is eQVzz, for the ground level's tabulated quadrupole moment Q of −543 mb (Stone, IAEA, INDC(NDS)-0833, 2021).", "The isomer shift is against InSb, from the density at the nucleus by a straight line that is fitted to the measured shifts of 16 sites. In our tests that line put InSb itself at +0.47 mm/s, and not at zero. How well it ranks similar crystals hasn't been tested.", "Spin–orbit coupling is left out, which can move the gradients at and beside Sb. In our tests it moved some heavy elements' by next to nothing, and Bi's in Bi₂Se₃ by over half."], "caution": "The crystal's structure or ground state is in some doubt; see the notes after the results.", "values": {"sites": {"Sb": {"isomer_shift_mm_per_s": 2.28, "quadrupole_coupling_mm_per_s": -7.03, "Vzz_1e21_V_per_m2": 16.0, "asymmetry": 0.4, "Vzz_axis": "at 84° to its shortest bond (to Ru)"}}}, "structure": {"cell": {"a": 7.078, "b": 4.448, "c": 7.294}, "sites": [["Mg", "4c", 0.0139, 0.25, 0.1848], ["Ru", "4c", 0.3557, 0.25, 0.9618], ["Sb", "4c", 0.2137, 0.25, 0.6306]], "relaxed_in": "r²SCAN", "starting_structure": "a calculated one from the Alexandria database"}, "ground_state": {"method": "r²SCAN", "program": "dft", "energy_above_hull_meV_per_atom": 101, "magnetic_order": "none"}, "notes_on_the_results": {"notes": ["By Löwdin's projections, Sb's valence shell holds 1.60 s and 3.82 p electrons, of which the p orbital along the axis of Vzz holds 1.26 electrons, and the two across it 1.28 each on average. These counts move charge from anions to cations, so they compare only between sites with like neighbours, and to about 0.03 electron. In our tests an imbalance of under 0.2 electron followed the gradient poorly. In a few test crystals an s electron was worth about −19 mm/s of shift, and a p electron +1.", "The remaining notes are on the crystal's structure and ground state.", "The crystal lies 101 meV per atom above another structure of this formula, one from Alexandria in space group P4/nmm."]}, "run_times": {"this_property": ["r²SCAN single point with electric field gradients, 2 runs (12 atoms): 6 s (400 k-points) and 9 s (840 k-points) on 16 vCPUs (AMD EPYC).", "r²SCAN single point (12 atoms, 400 k-points): 10 s on 16 vCPUs (AMD EPYC).", "Together these used 6.7 vCPU-minutes."]}}